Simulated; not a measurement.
{"formula": "BaMn(SO4)2", "space_group": "P321", "property": "band gap", "method": {"name": "HSE06, without phonons or spin–orbit coupling", "program": "dft"}, "notes": ["The least direct gap is taken within one spin.", "HSE06's band edges were sought on its k-mesh, at points where the ground state's bands lie at or near their edges, and where its own levels pointed to a narrower gap. So a place that symmetry doesn't fix is usually taken from those bands, and is only rough.", "Excitations within a partly filled d shell can absorb light far below this gap.", "Coordinates of k are in the reciprocal axes of the conventional cell.", "The remaining notes are on the crystal's structure and ground state.", "r²SCAN+U can choose the wrong magnetic order, or give one to a crystal that really has none."], "caution": "The crystal's structure or ground state is in some doubt; see the notes after the results.", "structure": {"cell": {"a": 5.106, "c": 7.653}, "sites": [["Ba", "1a", 0, 0, 0], ["Mn", "1b", 0, 0, 0.5], ["S", "2d", "1/3", "2/3", 0.2519], ["O", "2d", "1/3", "2/3", 0.0582], ["O", "6g", 0.112, 0.7527, 0.3128]], "relaxed_in": "r²SCAN+U (U = 1.7 eV on Mn)", "starting_structure": "a calculated one, made by putting other elements into a structure from the Materials Project or the Crystallography Open Database and relaxing it with the learned potential PET-OMat"}, "values": {"band_gap_eV": 6.41, "gap_type": "between opposite spins", "valence_top_at": "near k = (0, 0.08, 0.39)", "conduction_bottom_at": "Γ", "least_direct_gap_eV": 6.59, "least_direct_gap_at": "Γ", "sizes_of_the_largest_moments_within_atomic_spheres_μB": {"Mn": 4.31}}, "ground_state": {"method": "r²SCAN+U", "program": "dft", "energy_above_hull_meV_per_atom": 18, "band_gap_eV": 5.33, "magnetic_order": "ferromagnetic", "kind_of_order_is_decided_in_this_method": false}, "notes_on_the_results": {"notes": ["The valence top is in the majority spin, and the conduction bottom in the other.", "The remaining notes are on the crystal's structure and ground state.", "The magnetic order is undecided, since the lowest states are too close to rank with confidence.", "The gap depends on the order: in r²SCAN+U and on the same k-points, another state, with opposed spins and no net moment, has a gap that is 0.10 eV wider."], "on_the_method": {"known_error": "We have no test on such salts of divalent manganese, and in our tests on ten ionic halides without moments, to which it gave 4 to 6 eV, HSE06 was 1.1 to 2.6 eV narrower than the measured band gap."}}, "run_times": {"this_property": ["HSE06 single point with band energies (12 atoms, 36 k-points, bands at 4 k-points, spin-polarised): 27 s on 16 vCPUs (AMD EPYC)."]}}